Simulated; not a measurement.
{"material": "amorphous SiO₂/largely crystalline HfO₂ with an oxide layer of Nb", "family": "dipole layers between amorphous silica and largely crystalline hafnia", "design": {"dopant": "Nb", "codopant": null, "share": 50}, "added_cations_1e14_per_cm2": {"Nb": 7.26}, "method": "Learned potentials made this structure. NEP89 quenched the two films, and PET-MAD relaxed them, and then, with every mass set to 25 u, melted the middle of the stack at 5000 K, held it at 3200 K for 4.5 ps, cooled it to 1400 K in 9 ps and then to 100 K, and relaxed it. r²SCAN at 500 eV (PAW, Γ point, dipole correction) then relaxed it for up to 12 steps, towards 0.12 eV/Å. Atoms tagged 0 stayed where the potentials put them, and those tagged 2 moved as one body. The undoped stacks' and crystalline oxides' values were calculated beforehand in the DFT code, with the same PAW files. A threshold shift is the vacuum step of a blank, which is the same stack with a layer of HfO₂, less this stack's.", "check_against_measurements": "This method missed its check: for six elements, differences between mean shifts were 0.32 V off, where 0.25 was allowed and predicting no change gives 0.44. That supports a large change's direction, and not its size. The other quantities are unchecked. No measured shift was compared for Nb.", "limits": "There is no silicon channel, gate metal or fixed charge, and the layer was put at the interface by hand. The potentials have no explicit long-range electrostatics. PET-MAD's energies favour large dipoles more than r²SCAN's do, so it probably exaggerates differences between layers. The slab's free faces can set its gap. The melt's height is fixed by an assumed volume for each oxide, which the added thickness mostly repeats.", "note": "This is one small glass. Its step scatters from glass to glass by 0.6 to 1.2 V, depending on the layer, so only the mean of many is a prediction. A state's shares are as the DFT code divides it among the atoms, and another division would give other shares.", "zero_of_the_shifts": "The blank only adds HfO₂ to HfO₂, which should shift nothing, yet its vacuum step lies 0.26 ± 0.05 V from that of the stack with no layer, for an unknown cause. So the zero of these shifts is unsure by about that much, and those from the blank were mostly more negative than the measured ones. This layer's mean shift is negative from the blank and positive from the stack with no layer, so the calculation doesn't show which way it moves a threshold.", "threshold_shift_of_all_cells_V": {"mean": -0.194, "standard_error": 0.054, "cells": 128, "mean_from_the_stack_with_no_layer": 0.071}, "r2SCAN": {"vacuum_step_hafnia_less_silica_eV": -1.482, "slab_gap_eV": 2.723, "highest_filled_state_shares": {"O": 0.95, "Si": 0.0, "Hf": 0.05, "Nb": 0.0}, "lowest_empty_state_shares": {"O": 0.33, "Si": 0.0, "Hf": 0.02, "Nb": 0.64}, "threshold_shift_V": -0.178, "largest_force_left_eV_per_angstrom": 0.084, "dopants": {"Nb": {"effective_coordination_number": 4.39, "oxygen_bond_angstrom": 1.909, "share_of_its_oxygens_on_Si": 0.2, "share_of_its_oxygens_on_Hf": 0.53}}, "Si_O_Si_bridges": 41, "oxygens_on_one_Si": 14, "O_O_bonds": 0}, "structure_from_the_learned_potentials": {"cell_angstrom": [10.5, 10.5, 30.0], "elements": "O O O O O O Si O O O O Si O Si O O O O O O Si Si O O O Si O O Si Si O O Si O O O Si Si O O O Si O Si O Si O O O O O Si Si Si O O Si Si O Si O Si O Si O O O Si O O O Si O Hf Hf O O Hf O Hf Hf O O Hf O O Hf O O O O O Hf Hf Hf O O O O O O Hf O Hf O O O Hf O Hf O Hf Hf Hf O O Hf O O O O O O Hf O O O O O O O O Hf O O O Hf Hf O O Hf Hf O O O O O Nb O O O Nb Nb O Nb Nb O O O O O O O O O Nb Nb O O O Nb O", "tags": "0111001010010010101010111001010000101100101101000110011100100100110111011222112211222222211111112221222212221112211111212111122211211221212221111111111111111111111111111111", "positions_angstrom": [[5.513, 0.102, 5.652], [10.083, 0.787, 10.162], [7.104, 5.168, 11.816], [6.182, 7.104, 10.322], [1.048, 9.253, 6.416], [4.401, 6.578, 8.54], [4.341, 3.266, 9.768], [0.268, 1.223, 5.611], [4.503, 1.803, 10.52], [9.171, 1.807, 7.597], [7.974, 6.078, 5.483], [0.854, 0.804, 11.238], [6.774, 4.021, 6.461], [9.333, 6.546, 8.225], [6.745, 2.524, 11.544], [2.059, 8.61, 8.729], [9.908, 8.628, 13.214], [5.366, 3.629, 8.543], [9.62, 6.508, 9.822], [2.837, 3.448, 9.103], [5.005, 7.738, 9.464], [8.251, 4.642, 6.262], [4.77, 4.238, 11.038], [5.262, 6.835, 12.76], [1.41, 2.422, 15.035], [6.03, 10.327, 8.666], [4.247, 4.987, 6.498], [6.462, 0.188, 10.172], [10.263, 1.562, 8.75], [2.278, 8.652, 10.314], [8.074, 7.434, 7.67], [4.642, 2.486, 6.244], [9.298, 1.867, 5.977], [9.106, 3.44, 5.54], [8.057, 9.345, 15.055], [2.879, 0.58, 6.151], [6.083, 3.937, 11.979], [0.305, 6.258, 10.936], [4.71, 0.629, 8.126], [7.489, 8.835, 5.556], [0.317, 0.649, 12.72], [4.408, 0.924, 6.536], [1.378, 7.48, 10.979], [9.184, 9.19, 19.707], [7.22, 0.104, 7.613], [6.586, 6.705, 11.799], [5.75, 8.758, 8.429], [9.016, 5.047, 7.651], [2.831, 7.26, 6.595], [1.589, 2.264, 11.115], [1.896, 10.098, 10.903], [1.318, 0.357, 6.532], [1.547, 7.996, 7.322], [1.456, 3.461, 10.017], [10.043, 6.154, 12.369], [1.168, 4.912, 10.67], [7.268, 7.373, 6.236], [4.265, 6.544, 6.918], [5.787, 3.868, 13.593], [5.257, 3.793, 6.93], [1.049, 0.831, 8.068], [8.078, 1.781, 15.795], [5.643, 7.14, 6.276], [7.098, 10.354, 6.001], [3.976, 7.686, 18.767], [3.892, 8.394, 10.463], [0.276, 7.023, 7.604], [5.826, 1.195, 11.276], [7.793, 7.647, 12.237], [0.201, 3.097, 9.088], [8.124, 0.929, 5.339], [9.109, 7.252, 13.121], [2.977, 9.377, 16.984], [0.459, 2.085, 24.23], [0.46, 7.34, 24.228], [5.712, 3.238, 24.652], [0.876, 5.043, 15.853], [5.733, 8.887, 19.392], [9.213, 8.49, 24.653], [9.21, 9.925, 23.125], [0.416, 6.368, 20.579], [4.187, 10.166, 19.165], [2.204, 8.487, 24.655], [7.459, 7.341, 24.234], [7.459, 0.836, 22.644], [3.959, 0.836, 22.642], [2.21, 4.674, 23.132], [5.71, 8.489, 24.661], [9.21, 6.047, 24.602], [4.015, 2.682, 19.08], [8.721, 7.612, 17.066], [5.844, 10.202, 21.009], [3.882, 1.095, 20.544], [10.369, 6.332, 17.116], [0.871, 1.625, 16.975], [2.192, 10.237, 20.917], [7.463, 3.562, 22.837], [3.96, 6.087, 22.647], [0.463, 6.078, 22.649], [2.213, 5.009, 20.991], [0.461, 3.553, 22.84], [3.959, 7.338, 24.233], [5.707, 0.798, 24.599], [2.208, 9.923, 23.123], [5.478, 4.82, 20.862], [0.46, 8.802, 22.83], [2.212, 6.045, 24.603], [5.711, 4.678, 23.128], [7.32, 2.911, 19.12], [2.177, 3.768, 19.281], [0.376, 7.44, 15.443], [5.709, 9.926, 23.129], [9.213, 4.676, 23.131], [3.803, 6.495, 20.592], [5.69, 2.172, 20.77], [9.458, 4.872, 20.873], [0.538, 1.042, 20.391], [9.164, 10.091, 21.081], [2.208, 3.235, 24.66], [9.216, 2.035, 20.599], [3.96, 3.561, 22.842], [8.992, 4.968, 17.697], [6.154, 7.753, 17.533], [2.259, 9.204, 18.89], [0.36, 2.674, 18.866], [9.208, 0.795, 24.597], [3.96, 8.809, 22.844], [0.459, 0.828, 22.645], [2.836, 8.208, 14.194], [1.839, 0.737, 18.475], [7.458, 6.088, 22.649], [5.533, 7.507, 20.701], [9.842, 10.334, 14.169], [9.21, 3.237, 24.657], [5.708, 6.047, 24.601], [2.071, 7.601, 20.44], [7.46, 2.092, 24.226], [9.192, 3.796, 19.226], [7.459, 8.809, 22.842], [2.208, 0.793, 24.596], [3.959, 2.088, 24.228], [7.438, 1.099, 20.589], [2.15, 2.305, 20.723], [0.785, 5.348, 18.856], [4.281, 3.489, 15.843], [9.48, 7.631, 19.934], [5.881, 4.757, 17.643], [4.764, 6.421, 17.507], [2.159, 3.287, 17.259], [3.432, 6.676, 16.257], [5.531, 8.563, 14.932], [5.629, 10.472, 14.6], [1.766, 8.61, 15.826], [0.003, 9.899, 19.075], [5.566, 3.72, 19.406], [2.267, 3.969, 15.438], [4.057, 0.536, 14.928], [0.724, 10.29, 15.694], [5.791, 6.103, 15.477], [3.824, 5.221, 18.918], [8.622, 1.396, 14.333], [8.384, 6.665, 14.499], [5.725, 0.407, 12.693], [7.531, 3.328, 15.833], [1.19, 7.852, 17.712], [7.471, 7.783, 15.768], [4.134, 6.889, 14.271], [3.207, 5.277, 14.108], [7.702, 9.749, 19.173], [6.654, 0.954, 15.959], [5.91, 4.155, 15.457], [9.322, 1.646, 16.849]]}, "structure_after_r2SCAN": {"cell_angstrom": [10.5, 10.5, 30.0], "elements": "O O O O O O Si O O O O Si O Si O O O O O O Si Si O O O Si O O Si Si O O Si O O O Si Si O O O Si O Si O Si O O O O O Si Si Si O O Si Si O Si O Si O Si O O O Si O O O Si O Hf Hf O O Hf O Hf Hf O O Hf O O Hf O O O O O Hf Hf Hf O O O O O O Hf O Hf O O O Hf O Hf O Hf Hf Hf O O Hf O O O O O O Hf O O O O O O O O Hf O O O Hf Hf O O Hf Hf O O O O O Nb O O O Nb Nb O Nb Nb O O O O O O O O O Nb Nb O O O Nb O", "tags": "0111001010010010101010111001010000101100101101000110011100100100110111011222112211222222211111112221222212221112211111212111122211211221212221111111111111111111111111111111", "positions_angstrom": [[5.513, 0.102, 5.652], [10.083, 0.795, 10.166], [7.108, 5.196, 11.814], [6.185, 7.103, 10.303], [1.048, 9.253, 6.416], [4.401, 6.578, 8.54], [4.34, 3.282, 9.765], [0.268, 1.223, 5.611], [4.5, 1.823, 10.518], [9.171, 1.807, 7.597], [7.974, 6.078, 5.483], [0.857, 0.82, 11.237], [6.774, 4.021, 6.461], [9.333, 6.546, 8.225], [6.744, 2.556, 11.53], [2.059, 8.61, 8.729], [9.872, 8.74, 13.21], [5.366, 3.629, 8.543], [9.618, 6.513, 9.822], [2.837, 3.448, 9.103], [5.002, 7.743, 9.46], [8.251, 4.642, 6.262], [4.765, 4.261, 11.032], [5.284, 6.904, 12.747], [1.393, 2.506, 15.029], [6.03, 10.327, 8.666], [4.247, 4.987, 6.498], [6.462, 0.205, 10.168], [10.263, 1.562, 8.75], [2.28, 8.662, 10.311], [8.074, 7.434, 7.67], [4.642, 2.486, 6.244], [9.298, 1.867, 5.977], [9.106, 3.44, 5.54], [8.022, 9.469, 15.055], [2.879, 0.58, 6.151], [6.082, 3.967, 11.968], [0.304, 6.276, 10.935], [4.71, 0.629, 8.126], [7.489, 8.835, 5.556], [0.328, 0.715, 12.728], [4.408, 0.924, 6.536], [1.391, 7.481, 10.971], [9.179, 9.362, 19.668], [7.22, 0.104, 7.613], [6.602, 6.734, 11.78], [5.75, 8.758, 8.429], [9.016, 5.047, 7.651], [2.831, 7.26, 6.595], [1.599, 2.27, 11.096], [1.883, 10.098, 10.915], [1.318, 0.357, 6.532], [1.547, 7.996, 7.322], [1.454, 3.47, 10.007], [10.052, 6.235, 12.378], [1.146, 4.911, 10.68], [7.268, 7.373, 6.236], [4.265, 6.544, 6.918], [5.769, 3.915, 13.579], [5.257, 3.793, 6.93], [1.049, 0.831, 8.068], [8.05, 1.897, 15.722], [5.643, 7.14, 6.276], [7.098, 10.354, 6.001], [3.99, 7.819, 18.743], [3.895, 8.408, 10.46], [0.276, 7.023, 7.604], [5.83, 1.224, 11.261], [7.8, 7.694, 12.202], [0.205, 3.098, 9.077], [8.124, 0.929, 5.339], [9.112, 7.345, 13.105], [2.986, 9.502, 16.961], [0.451, 2.279, 24.207], [0.451, 7.534, 24.205], [5.704, 3.432, 24.628], [0.928, 5.158, 15.855], [5.731, 9.035, 19.382], [9.205, 8.683, 24.63], [9.202, 10.119, 23.101], [0.426, 6.531, 20.559], [4.175, 10.298, 19.161], [2.196, 8.681, 24.631], [7.451, 7.535, 24.21], [7.451, 1.03, 22.62], [3.95, 1.029, 22.618], [2.201, 4.868, 23.108], [5.702, 8.683, 24.637], [9.202, 6.241, 24.578], [3.996, 2.821, 19.061], [8.75, 7.749, 17.05], [5.846, 10.381, 20.977], [3.862, 1.252, 20.512], [10.388, 6.454, 17.086], [0.852, 1.729, 16.966], [2.174, 10.408, 20.898], [7.455, 3.756, 22.813], [3.951, 6.281, 22.623], [0.454, 6.272, 22.625], [2.205, 5.178, 20.968], [0.453, 3.746, 22.816], [3.951, 7.532, 24.209], [5.698, 0.992, 24.575], [2.2, 10.116, 23.1], [5.465, 5.0, 20.832], [0.451, 8.996, 22.807], [2.204, 6.239, 24.579], [5.703, 4.872, 23.104], [7.308, 3.059, 19.114], [2.158, 3.92, 19.253], [0.399, 7.552, 15.402], [5.701, 10.12, 23.106], [9.205, 4.87, 23.107], [3.801, 6.652, 20.568], [5.668, 2.343, 20.758], [9.46, 5.05, 20.847], [0.516, 1.201, 20.377], [9.167, 10.26, 21.046], [2.199, 3.428, 24.636], [9.203, 2.211, 20.605], [3.952, 3.754, 22.819], [9.007, 5.102, 17.67], [6.182, 7.866, 17.536], [2.253, 9.35, 18.863], [0.325, 2.808, 18.83], [9.2, 0.989, 24.574], [3.952, 9.003, 22.82], [0.451, 1.022, 22.622], [2.86, 8.309, 14.163], [1.865, 0.883, 18.454], [7.45, 6.282, 22.626], [5.516, 7.69, 20.709], [9.815, 10.442, 14.17], [9.202, 3.431, 24.633], [5.699, 6.241, 24.578], [2.075, 7.767, 20.411], [7.452, 2.286, 24.203], [9.174, 3.952, 19.22], [7.45, 9.003, 22.819], [2.2, 0.987, 24.572], [3.95, 2.282, 24.204], [7.424, 1.276, 20.569], [2.119, 2.469, 20.693], [0.793, 5.504, 18.834], [4.278, 3.54, 15.852], [9.506, 7.811, 19.909], [5.86, 4.859, 17.622], [4.78, 6.55, 17.489], [2.154, 3.39, 17.252], [3.452, 6.83, 16.249], [5.537, 8.639, 14.931], [5.634, 10.551, 14.58], [1.783, 8.727, 15.801], [-0.014, 10.085, 19.02], [5.54, 3.865, 19.396], [2.28, 4.039, 15.427], [4.051, 0.573, 14.903], [0.715, 10.391, 15.676], [5.802, 6.19, 15.483], [3.823, 5.359, 18.897], [8.553, 1.484, 14.251], [8.392, 6.78, 14.492], [5.72, 0.446, 12.678], [7.544, 3.461, 15.774], [1.2, 7.987, 17.678], [7.478, 7.887, 15.766], [4.162, 7.002, 14.257], [3.271, 5.365, 14.143], [7.696, 9.9, 19.141], [6.611, 1.106, 15.932], [5.887, 4.237, 15.436], [9.304, 1.731, 16.756]]}, "run_times": ["melt and quench of 2 cells with the learned potential PET-MAD, 64 runs (172 atoms): 2,460 to 5,323 s each on 4 vCPUs (AMD EPYC, Intel Xeon).", "r²SCAN relaxation, 128 runs (172 atoms): 103 to 619 s each on 16 vCPUs (AMD EPYC, Intel Xeon).", "HSE06 single point, 4 runs (172 atoms): 422 to 573 s each on 16 vCPUs (AMD EPYC)."]}